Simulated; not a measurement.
{"material": "TaIr on GaAs(110)", "family": "metallic compounds on III–V and II–VI semiconductors", "design": {"semiconductor": "GaAs", "face": "(110)", "contact": "TaIr"}, "name": "TaIr on GaAs(110)", "semiconductor": "GaAs", "semiconductor_face": "(110)", "contact": "TaIr", "contact_structure": "relaxed from COD 1523600", "contact_space_group": "Pmma", "spin": "none, so any magnetic order is left out", "terminating_element": null, "segregated_element": null, "method": "Periodic cells of alternating semiconductor and contact, each with two interfaces and its own orientation of the contact, which takes the strain. The learned potential PET-MAD chose each cell's endings and arrangement. Our DFT code then relaxed all but the semiconductor's middle in r²SCAN (PAW, 480 eV). A barrier joins r²SCAN's Fermi level to the bulk's HSE06 band edges through the electrostatic potential in that middle, with spin–orbit coupling in the valence edge. It and the interface energy are means of the cell's two interfaces. The interface energy is against the bulk semiconductor and the strained contact, whose strain energy is the learned potential's, at the chemical potentials given, which are in the middle of any range that is left free, and against the pure element for any added atoms. That with no reservoir has each cell at the potentials that favour it least, of those that the two crystals allow. A relaxation has settled once its forces are under 0.12 eV/Å and the next step promises under 0.03 eV, or once they are under 0.35 eV/Å and two steps have gained under 0.03 eV.", "check_against_measurements": {"summary": "This method failed its comparison with measurements on such contacts. Against 47 published barriers of cleanly laid contacts on III–V crystals, nearly all pure metals and two on an antimony-covered face, it was 0.30 eV off (root mean square), and 0.19 eV too low on average. The difference between two contacts on one crystal was 0.22 eV off, which is worse than the 0.17 eV of predicting none, though the difference between two semiconductors under one metal did beat that. These compounds, the ordered alloys and interface energies are unchecked. So these values are this method's, and aren't known to be a real contact's.", "properties": {}}, "notes": ["arsenic's chemical potential is against its layers as r²SCAN relaxed them, which lie much further apart than in grey arsenic", "every interface is clean and at 0 K; the search lets the outer 3 to 4 Å of each crystal mix, which for a reactive metal can take up most or all of the contact, as that may be only 11 Å thick", "the search is short and can miss the lowest arrangement, and the barriers have no image lowering or band bending", "the k-mesh is shifted to leave out the zone's centre, so states at a band's very edge aren't sampled; a negative barrier means that the Fermi level lies in the band, and its size is rough", "VASP supplied the band edges' small steps from the k-mesh to the true extrema, and the spin–orbit shift"], "caution": "Some of these results are doubtful; see the notes after them.", "electron_barrier_eV": 0.56, "hole_barrier_eV": 0.66, "hse06_band_gap_eV": 1.23, "interface_energy_J_per_m2": 1.35, "interface_energy_with_no_reservoir_J_per_m2": 1.42, "values_are": "means over the cells", "cells_without_a_result": 0, "barrier_standard_error_eV": 0.08, "barrier_standard_error_is": "from the 0.14 eV by which such a contact's cells usually scatter", "chemical_potentials_against_the_elements_eV": {"Ga": -0.45, "As": -0.45, "Ta": -0.64, "Ir": -0.64}, "cells": [{"contact_face": "(100)", "contact_strains_percent": [2.7, 0.2], "area_angstrom2": 113.7, "formula": "As65Ga65Ir49Ta46", "electron_barrier_eV": 0.53, "hole_barrier_eV": 0.69, "interface_energy_J_per_m2": 1.28, "k_mesh": [6, 2, 1], "largest_force_eV_per_angstrom": 0.062, "relaxation_settled": true, "thickest_mixed_layer_angstrom": 2.0, "contact_atoms": 95, "contact_atoms_over_3.6_angstrom_from_the_semiconductors": 56, "structure_from_the_learned_potential": {"lattice_angstrom": [[0.0, 5.671, 0.0], [-20.049, 0.0, 0.0], [3.538, 1.48, 39.783]], "species": ["Ta", "Ir", "Ta", "Ir", "Ir", "Ta", "Ta", "Ta", "Ir", "Ir", "Ta", "Ir", "Ta", "Ir", "Ir", "Ta", "Ir", "Ta", "Ir", "Ta", "Ir", "Ir", "Ir", "Ga", "Ta", "Ta", "Ta", "Ta", "Ir", "Ta", "Ir", "Ir", "As", "Ga", "As", "As", "Ga", "As", "Ga", "Ga", "As", "As", "As", "As", "As", "Ga", "As", "Ga", "Ga", "Ga", "Ga", "Ga", "Ga", "Ga", "Ga", "Ga", "As", "As", "As", "As", "As", "Ga", "As", "Ga", "As", "Ga", "As", "Ga", "As", "Ga", "As", "Ga", "As", "Ga", "As", "Ga", "As", "Ga", "As", "Ga", "As", "Ga", "As", "Ga", "As", "Ga", "As", "Ga", "As", "Ga", "As", "Ga", "As", "Ga", "As", "Ga", "As", "Ga", "As", "Ga", "As", "Ga", "As", "Ga", "As", "Ga", "As", "Ga", "As", "Ga", "As", "Ga", "As", "Ga", "As", "Ga", "As", "Ga", "As", "Ga", "As", "Ga", "As", "Ga", "As", "Ga", "As", "Ga", "As", "Ga", "As", "As", "As", "As", "As", "As", "Ga", "Ga", "Ga", "Ga", "Ga", "Ga", "Ga", "Ga", "As", "Ga", "As", "Ga", "As", "As", "As", "As", "Ga", "As", "As", "Ga", "As", "As", "Ga", "Ga", "Ir", "Ta", "Ir", "Ta", "Ta", "Ir", "Ta", "Ir", "Ta", "Ga", "Ir", "Ir", "Ir", "Ir", "Ir", "Ta", "Ta", "Ta", "Ir", "Ir", "Ir", "Ta", "Ta", "Ta", "Ir", "Ir", "Ir", "Ta", "Ir", "Ir", "Ta", "Ta", "Ta", "Ta", "Ta", "Ta", "Ta", "Ta", "Ta", "Ta", "Ta", "Ir", "Ir", "Ir", "Ir", "Ir", "Ir", "Ir", "Ir", "Ir", "Ir", "Ir", "Ir", "Ir", "Ir", "Ir", "Ir", "Ta", "Ta", "Ta", "Ta", "Ta", "Ta", "Ta", "Ta"], "cartesian_positions_angstrom": [[-2.703, 1.981, -16.578], [-5.306, 3.546, -16.549], [-15.303, 0.71, -16.572], [-7.805, 2.148, -16.539], [-10.35, 0.773, -16.512], [-12.743, 2.271, -16.528], [-0.242, 3.488, -16.547], [-17.818, 4.912, -16.519], [-2.818, 4.883, -16.501], [-17.825, 2.141, -16.45], [-10.189, 3.672, -16.448], [-0.258, 0.646, -16.457], [-7.674, 4.956, -16.437], [-12.862, 5.086, -16.438], [-15.318, 3.561, -16.413], [-5.256, 0.736, -16.287], [-11.32, 2.46, -14.296], [-3.822, 3.463, -14.384], [-1.216, 2.285, -14.339], [-8.816, 0.953, -14.381], [-16.367, 5.351, -14.328], [-13.842, 1.134, -14.321], [-18.796, 3.684, -14.291], [-6.408, 2.408, -14.303], [-1.339, 5.115, -14.26], [-16.279, 2.43, -14.191], [-18.809, 0.892, -14.191], [-11.392, 5.357, -14.207], [-8.684, 3.645, -14.118], [-13.833, 4.065, -14.124], [-3.623, 0.731, -14.076], [-6.125, 4.954, -14.06], [-7.95, 5.228, -12.387], [-2.57, 2.25, -12.251], [-4.266, 4.794, -12.255], [-19.73, 4.928, -12.278], [-9.855, 2.425, -12.194], [-15.835, 4.193, -12.121], [-13.904, 2.24, -12.084], [-18.018, 2.73, -12.044], [-11.997, 3.978, -12.053], [-6.024, 1.698, -10.229], [-2.077, 1.434, -10.019], [-9.97, 1.377, -9.997], [-18.024, 1.462, -9.972], [-16.049, 5.605, -10.039], [-13.995, 1.254, -9.929], [-20.056, 5.757, -9.964], [-11.94, 5.554, -10.028], [-7.854, 5.795, -9.938], [-4.198, 5.82, -9.915], [-6.026, 2.771, -8.058], [-2.048, 2.879, -8.018], [-9.994, 2.835, -8.014], [-14.015, 2.825, -8.004], [-18.029, 2.855, -7.971], [-7.992, 4.249, -8.039], [-0.003, 4.249, -8.04], [-4.059, 4.263, -8.03], [-16.03, 4.232, -8.019], [-12.007, 4.212, -7.999], [-12.029, 0.0, -6.015], [-14.034, 1.418, -6.015], [-8.019, 0.0, -6.015], [-10.024, 1.418, -6.015], [-4.01, 0.0, -6.015], [-6.015, 1.418, -6.015], [0.0, 0.0, -6.015], [-2.005, 1.418, -6.015], [-16.039, 0.0, -6.015], [-18.044, 1.418, -6.015], [-10.024, 2.835, -4.01], [-12.029, 4.253, -4.01], [-6.015, 2.835, -4.01], [-8.019, 4.253, -4.01], [-2.005, 2.835, -4.01], [-4.01, 4.253, -4.01], [-18.044, 2.835, -4.01], [0.0, 4.253, -4.01], [-14.034, 2.835, -4.01], [-16.039, 4.253, -4.01], [-8.019, 0.0, -2.005], [-10.024, 1.418, -2.005], [-4.01, 0.0, -2.005], [-6.015, 1.418, -2.005], [0.0, 0.0, -2.005], [-2.005, 1.418, -2.005], [-16.039, 0.0, -2.005], [-18.044, 1.418, -2.005], [-12.029, 0.0, -2.005], [-14.034, 1.418, -2.005], [-6.015, 2.835, 0.0], [-8.019, 4.253, 0.0], [-2.005, 2.835, 0.0], [-4.01, 4.253, 0.0], [-18.044, 2.835, 0.0], [0.0, 4.253, 0.0], [-14.034, 2.835, 0.0], [-16.039, 4.253, 0.0], [-10.024, 2.835, 0.0], [-12.029, 4.253, 0.0], [-4.01, 0.0, 2.005], [-6.015, 1.418, 2.005], [0.0, 0.0, 2.005], [-2.005, 1.418, 2.005], [-16.039, 0.0, 2.005], [-18.044, 1.418, 2.005], [-12.029, 0.0, 2.005], [-14.034, 1.418, 2.005], [-8.019, 0.0, 2.005], [-10.024, 1.418, 2.005], [-2.005, 2.835, 4.01], [-4.01, 4.253, 4.01], [-18.044, 2.835, 4.01], [0.0, 4.253, 4.01], [-14.034, 2.835, 4.01], [-16.039, 4.253, 4.01], [-10.024, 2.835, 4.01], [-12.029, 4.253, 4.01], [-6.015, 2.835, 4.01], [-8.019, 4.253, 4.01], [0.0, 0.0, 6.015], [-2.005, 1.418, 6.015], [-16.039, 0.0, 6.015], [-18.044, 1.418, 6.015], [-12.029, 0.0, 6.015], [-14.034, 1.418, 6.015], [-8.019, 0.0, 6.015], [-10.024, 1.418, 6.015], [-4.01, 0.0, 6.015], [-6.015, 1.418, 6.015], [-3.986, 4.18, 7.98], [-16.087, 4.25, 8.009], [-12.038, 4.262, 8.012], [-8.042, 4.228, 8.018], [-20.018, 4.274, 8.074], [-14.064, 2.9, 7.981], [-10.031, 2.838, 7.983], [-6.027, 2.837, 7.988], [-1.957, 2.806, 8.046], [-18.065, 2.791, 8.077], [-16.05, 5.806, 9.86], [-12.074, 5.772, 9.922], [-4.017, 5.552, 9.967], [-6.052, 1.25, 9.882], [-8.084, 5.578, 10.048], [-14.058, 1.534, 10.008], [-19.931, 5.71, 10.097], [-10.044, 1.436, 9.988], [-1.986, 1.309, 10.063], [-17.978, 1.584, 10.252], [-4.203, 4.016, 11.941], [-10.136, 2.742, 12.038], [-19.682, 4.22, 12.102], [-11.832, 4.742, 12.129], [-5.911, 2.107, 12.081], [-15.72, 4.831, 12.146], [-7.985, 4.144, 12.135], [-2.223, 2.457, 12.174], [-14.902, 2.194, 12.234], [-17.566, 3.054, 12.276], [-13.606, 4.888, 14.004], [-1.157, 3.808, 14.03], [-5.997, 3.902, 14.112], [-11.082, 0.705, 14.09], [-16.06, 0.705, 14.125], [-3.577, 5.214, 14.182], [-18.601, 4.971, 14.173], [-8.418, 2.267, 14.228], [-18.402, 1.84, 14.255], [-8.622, 5.234, 14.252], [-11.042, 3.506, 14.308], [-6.062, 0.964, 14.258], [-13.494, 2.011, 14.337], [-3.574, 2.262, 14.293], [-0.991, 0.82, 14.352], [-16.052, 3.48, 14.43], [-19.578, 3.776, 16.317], [-12.014, 5.28, 16.332], [-1.948, 5.274, 16.411], [-4.503, 3.962, 16.434], [-9.53, 3.983, 16.461], [-14.605, 0.917, 16.475], [-7.039, 5.398, 16.478], [-7.014, 2.579, 16.464], [-19.512, 1.002, 16.45], [-9.522, 1.104, 16.435], [-2.077, 2.492, 16.469], [-17.01, 2.324, 16.505], [-14.448, 3.815, 16.48], [-17.096, 5.205, 16.51], [-12.027, 2.45, 16.547], [-4.564, 1.119, 16.543], [-16.081, 3.71, 18.716], [-13.573, 5.146, 18.754], [-18.634, 2.336, 18.741], [-1.066, 0.932, 18.699], [-6.062, 3.822, 18.758], [-3.548, 5.234, 18.742], [-8.605, 2.367, 18.737], [-11.091, 0.883, 18.751], [-13.587, 2.298, 18.754], [-11.092, 3.768, 18.717], [-16.096, 0.877, 18.768], [-18.622, 5.138, 18.715], [-3.6, 2.402, 18.77], [-1.06, 3.752, 18.723], [-6.114, 0.994, 18.771], [-8.587, 5.206, 18.735], [-15.207, 5.113, 21.004], [-12.706, 0.887, 21.037], [-17.702, 3.683, 20.989], [-0.205, 2.293, 21.037], [-5.178, 5.167, 21.018], [-2.678, 0.928, 21.039], [-7.694, 3.769, 21.015], [-10.199, 2.342, 20.996], [-15.21, 2.297, 21.01], [-12.718, 3.744, 21.009], [-17.73, 0.857, 21.0], [-0.189, 5.13, 21.009], [-5.205, 2.292, 21.076], [-2.67, 3.699, 21.018], [-7.737, 0.891, 21.04], [-10.23, 5.176, 21.004]]}, "structure_relaxed_in_r2scan": {"lattice_angstrom": [[0.0, 5.671, 0.0], [-20.049, 0.0, 0.0], [3.589, 1.575, 39.718]], "species": ["Ta", "Ir", "Ta", "Ir", "Ir", "Ta", "Ta", "Ta", "Ir", "Ir", "Ta", "Ir", "Ta", "Ir", "Ir", "Ta", "Ir", "Ta", "Ir", "Ta", "Ir", "Ir", "Ir", "Ga", "Ta", "Ta", "Ta", "Ta", "Ir", "Ta", "Ir", "Ir", "As", "Ga", "As", "As", "Ga", "As", "Ga", "Ga", "As", "As", "As", "As", "As", "Ga", "As", "Ga", "Ga", "Ga", "Ga", "Ga", "Ga", "Ga", "Ga", "Ga", "As", "As", "As", "As", "As", "Ga", "As", "Ga", "As", "Ga", "As", "Ga", "As", "Ga", "As", "Ga", "As", "Ga", "As", "Ga", "As", "Ga", "As", "Ga", "As", "Ga", "As", "Ga", "As", "Ga", "As", "Ga", "As", "Ga", "As", "Ga", "As", "Ga", "As", "Ga", "As", "Ga", "As", "Ga", "As", "Ga", "As", "Ga", "As", "Ga", "As", "Ga", "As", "Ga", "As", "Ga", "As", "Ga", "As", "Ga", "As", "Ga", "As", "Ga", "As", "Ga", "As", "Ga", "As", "Ga", "As", "Ga", "As", "Ga", "As", "As", "As", "As", "As", "As", "Ga", "Ga", "Ga", "Ga", "Ga", "Ga", "Ga", "Ga", "As", "Ga", "As", "Ga", "As", "As", "As", "As", "Ga", "As", "As", "Ga", "As", "As", "Ga", "Ga", "Ir", "Ta", "Ir", "Ta", "Ta", "Ir", "Ta", "Ir", "Ta", "Ga", "Ir", "Ir", "Ir", "Ir", "Ir", "Ta", "Ta", "Ta", "Ir", "Ir", "Ir", "Ta", "Ta", "Ta", "Ir", "Ir", "Ir", "Ta", "Ir", "Ir", "Ta", "Ta", "Ta", "Ta", "Ta", "Ta", "Ta", "Ta", "Ta", "Ta", "Ta", "Ir", "Ir", "Ir", "Ir", "Ir", "Ir", "Ir", "Ir", "Ir", "Ir", "Ir", "Ir", "Ir", "Ir", "Ir", "Ir", "Ta", "Ta", "Ta", "Ta", "Ta", "Ta", "Ta", "Ta"], "cartesian_positions_angstrom": [[-2.651, 1.933, -16.539], [-5.355, 3.503, -16.494], [-15.258, 0.632, -16.617], [-7.835, 2.127, -16.539], [-10.353, 0.767, -16.503], [-12.658, 2.279, -16.52], [-0.255, 3.465, -16.5], [-17.855, 4.737, -16.506], [-2.855, 4.844, -16.439], [-17.792, 1.974, -16.362], [-10.152, 3.702, -16.427], [-0.28, 0.586, -16.439], [-7.698, 4.928, -16.488], [-12.866, 5.077, -16.442], [-15.299, 3.536, -16.363], [-5.28, 0.696, -16.302], [-11.282, 2.441, -14.247], [-3.859, 3.468, -14.354], [-1.254, 2.227, -14.313], [-8.764, 0.924, -14.406], [-16.528, 5.566, -14.373], [-13.868, 1.191, -14.387], [-18.851, 3.581, -14.22], [-6.444, 2.418, -14.278], [-1.428, 5.026, -14.147], [-16.314, 2.538, -14.175], [-19.024, 0.848, -14.13], [-11.434, 5.389, -14.189], [-8.729, 3.679, -14.118], [-13.828, 4.134, -14.066], [-3.693, 0.804, -14.088], [-6.192, 5.027, -14.05], [-8.024, 5.222, -12.349], [-2.588, 2.34, -12.236], [-4.312, 4.863, -12.271], [-19.734, 4.89, -12.211], [-9.688, 2.247, -12.22], [-15.834, 4.372, -12.251], [-13.798, 2.196, -12.14], [-18.003, 2.777, -11.988], [-11.97, 3.954, -12.082], [-6.045, 1.706, -10.214], [-2.086, 1.438, -10.021], [-9.983, 1.378, -9.963], [-18.014, 1.477, -9.947], [-16.061, 5.621, -10.066], [-13.986, 1.251, -9.964], [-20.054, 5.776, -9.945], [-11.93, 5.532, -10.029], [-7.868, 5.801, -9.899], [-4.21, 5.826, -9.932], [-6.02, 2.772, -8.055], [-2.05, 2.876, -8.024], [-9.998, 2.842, -8.0], [-14.014, 2.811, -8.028], [-18.024, 2.878, -7.963], [-7.99, 4.24, -8.016], [-0.008, 4.257, -8.024], [-4.06, 4.268, -8.03], [-16.016, 4.244, -8.032], [-12.011, 4.207, -7.991], [-12.029, 0.0, -6.015], [-14.034, 1.418, -6.015], [-8.019, 0.0, -6.015], [-10.024, 1.418, -6.015], [-4.01, 0.0, -6.015], [-6.015, 1.418, -6.015], [0.0, 0.0, -6.015], [-2.005, 1.418, -6.015], [-16.039, 0.0, -6.015], [-18.044, 1.418, -6.015], [-10.024, 2.835, -4.01], [-12.029, 4.253, -4.01], [-6.015, 2.835, -4.01], [-8.019, 4.253, -4.01], [-2.005, 2.835, -4.01], [-4.01, 4.253, -4.01], [-18.044, 2.835, -4.01], [0.0, 4.253, -4.01], [-14.034, 2.835, -4.01], [-16.039, 4.253, -4.01], [-8.019, 0.0, -2.005], [-10.024, 1.418, -2.005], [-4.01, 0.0, -2.005], [-6.015, 1.418, -2.005], [0.0, 0.0, -2.005], [-2.005, 1.418, -2.005], [-16.039, 0.0, -2.005], [-18.044, 1.418, -2.005], [-12.029, 0.0, -2.005], [-14.034, 1.418, -2.005], [-6.015, 2.835, 0.0], [-8.019, 4.253, 0.0], [-2.005, 2.835, 0.0], [-4.01, 4.253, 0.0], [-18.044, 2.835, 0.0], [0.0, 4.253, 0.0], [-14.034, 2.835, 0.0], [-16.039, 4.253, 0.0], [-10.024, 2.835, 0.0], [-12.029, 4.253, 0.0], [-4.01, 0.0, 2.005], [-6.015, 1.418, 2.005], [0.0, 0.0, 2.005], [-2.005, 1.418, 2.005], [-16.039, 0.0, 2.005], [-18.044, 1.418, 2.005], [-12.029, 0.0, 2.005], [-14.034, 1.418, 2.005], [-8.019, 0.0, 2.005], [-10.024, 1.418, 2.005], [-2.005, 2.835, 4.01], [-4.01, 4.253, 4.01], [-18.044, 2.835, 4.01], [0.0, 4.253, 4.01], [-14.034, 2.835, 4.01], [-16.039, 4.253, 4.01], [-10.024, 2.835, 4.01], [-12.029, 4.253, 4.01], [-6.015, 2.835, 4.01], [-8.019, 4.253, 4.01], [0.0, 0.0, 6.015], [-2.005, 1.418, 6.015], [-16.039, 0.0, 6.015], [-18.044, 1.418, 6.015], [-12.029, 0.0, 6.015], [-14.034, 1.418, 6.015], [-8.019, 0.0, 6.015], [-10.024, 1.418, 6.015], [-4.01, 0.0, 6.015], [-6.015, 1.418, 6.015], [-3.993, 4.188, 7.976], [-16.084, 4.256, 8.009], [-12.042, 4.257, 8.002], [-8.038, 4.228, 8.003], [-20.017, 4.289, 8.07], [-14.067, 2.89, 7.999], [-10.032, 2.842, 7.985], [-6.028, 2.826, 8.004], [-1.959, 2.828, 8.04], [-18.064, 2.796, 8.077], [-16.081, 5.799, 9.892], [-12.08, 5.748, 9.928], [-4.01, 5.552, 9.979], [-6.055, 1.24, 9.891], [-8.108, 5.578, 10.038], [-14.07, 1.515, 10.02], [-19.922, 5.772, 10.076], [-10.059, 1.435, 9.97], [-1.994, 1.335, 10.023], [-17.97, 1.625, 10.249], [-4.154, 4.004, 11.93], [-10.129, 2.706, 12.04], [-19.724, 4.3, 12.087], [-11.786, 4.759, 12.129], [-5.984, 2.195, 12.052], [-15.64, 4.848, 12.173], [-7.982, 4.111, 12.101], [-2.188, 2.411, 12.178], [-14.79, 2.196, 12.285], [-17.597, 3.13, 12.246], [-13.627, 4.831, 13.96], [-1.112, 3.738, 14.038], [-5.932, 3.989, 14.081], [-11.058, 0.734, 14.068], [-16.046, 0.698, 14.142], [-3.486, 5.22, 14.126], [-18.563, 4.946, 14.168], [-8.39, 2.328, 14.227], [-18.384, 1.841, 14.218], [-8.608, 5.296, 14.157], [-11.022, 3.529, 14.303], [-6.035, 0.966, 14.195], [-13.461, 1.929, 14.393], [-3.551, 2.223, 14.273], [-0.931, 0.771, 14.306], [-16.072, 3.431, 14.42], [-19.568, 3.808, 16.346], [-12.059, 5.364, 16.293], [-1.913, 5.255, 16.379], [-4.47, 3.939, 16.38], [-9.539, 4.115, 16.419], [-14.674, 0.92, 16.503], [-7.091, 5.413, 16.425], [-6.985, 2.601, 16.399], [-19.509, 1.006, 16.408], [-9.526, 1.174, 16.365], [-2.127, 2.478, 16.443], [-17.016, 2.328, 16.511], [-14.485, 3.824, 16.466], [-17.129, 5.202, 16.532], [-12.073, 2.564, 16.552], [-4.642, 1.016, 16.477], [-16.054, 3.702, 18.702], [-13.525, 5.167, 18.716], [-18.607, 2.34, 18.755], [-1.028, 0.969, 18.645], [-5.983, 3.896, 18.675], [-3.486, 5.275, 18.695], [-8.53, 2.46, 18.641], [-11.038, 0.962, 18.694], [-13.579, 2.319, 18.758], [-11.075, 3.839, 18.68], [-16.083, 0.877, 18.795], [-18.617, 5.152, 18.724], [-3.572, 2.406, 18.694], [-1.044, 3.767, 18.702], [-6.106, 1.047, 18.722], [-8.585, 5.282, 18.703], [-15.152, 5.072, 20.989], [-12.677, 0.901, 20.978], [-17.681, 3.707, 20.966], [-0.179, 2.319, 21.008], [-5.181, 5.226, 20.954], [-2.646, 0.956, 20.973], [-7.659, 3.828, 20.935], [-10.165, 2.409, 20.923], [-15.214, 2.285, 21.027], [-12.688, 3.774, 21.001], [-17.757, 0.847, 21.013], [-0.218, 5.142, 20.997], [-5.176, 2.356, 21.001], [-2.668, 3.736, 20.97], [-7.713, 0.956, 21.001], [-10.207, 5.249, 20.98]]}}, {"contact_face": "(100)", "contact_strains_percent": [3.9, -0.9], "area_angstrom2": 113.7, "formula": "As75Ga75Ir48Ta48", "electron_barrier_eV": 0.56, "hole_barrier_eV": 0.67, "interface_energy_J_per_m2": 1.49, "k_mesh": [6, 2, 1], "largest_force_eV_per_angstrom": 0.072, "relaxation_settled": true, "thickest_mixed_layer_angstrom": 0.0, "contact_atoms": 96, "contact_atoms_over_3.6_angstrom_from_the_semiconductors": 64, "structure_from_the_learned_potential": {"lattice_angstrom": [[0.0, 5.671, 0.0], [-20.049, 0.0, 0.0], [3.457, 0.019, 44.02]], "species": ["Ir", "Ir", "Ta", "Ta", "Ta", "Ta", "Ta", "Ta", "Ta", "Ir", "Ir", "Ir", "Ta", "Ir", "Ir", "Ir", "Ir", "Ir", "Ir", "Ir", "Ir", "Ir", "Ir", "Ir", "Ta", "Ta", "Ta", "Ta", "Ta", "Ta", "Ta", "Ta", "As", "As", "Ga", "Ga", "Ga", "As", "Ga", "As", "As", "Ga", "As", "Ga", "Ga", "Ga", "Ga", "As", "Ga", "As", "As", "As", "As", "As", "As", "As", "As", "Ga", "Ga", "Ga", "Ga", "Ga", "Ga", "Ga", "Ga", "Ga", "Ga", "As", "As", "As", "As", "As", "Ga", "As", "Ga", "As", "Ga", "As", "Ga", "As", "Ga", "As", "Ga", "As", "Ga", "As", "Ga", "As", "Ga", "As", "Ga", "As", "Ga", "As", "Ga", "As", "Ga", "As", "Ga", "As", "Ga", "As", "Ga", "As", "Ga", "As", "Ga", "As", "Ga", "As", "Ga", "As", "Ga", "As", "Ga", "As", "Ga", "As", "Ga", "As", "Ga", "As", "Ga", "As", "Ga", "As", "Ga", "As", "Ga", "As", "Ga", "As", "Ga", "As", "Ga", "As", "Ga", "As", "Ga", "As", "Ga", "As", "As", "As", "As", "As", "As", "Ga", "Ga", "Ga", "Ga", "Ga", "Ga", "Ga", "Ga", "Ga", "Ga", "As", "As", "As", "As", "As", "As", "As", "As", "Ga", "As", "Ga", "Ga", "Ga", "As", "Ga", "Ga", "As", "Ga", "As", "As", "Ga", "Ga", "Ga", "As", "As", "Ta", "Ta", "Ta", "Ta", "Ta", "Ta", "Ta", "Ta", "Ir", "Ir", "Ir", "Ir", "Ir", "Ir", "Ir", "Ir", "Ir", "Ir", "Ir", "Ir", "Ir", "Ta", "Ir", "Ta", "Ta", "Ta", "Ta", "Ta", "Ir", "Ta", "Ir", "Ta", "Ta", "Ta", "Ta", "Ta", "Ta", "Ta", "Ta", "Ta", "Ir", "Ir", "Ir", "Ir", "Ir", "Ir", "Ir", "Ir", "Ir", "Ir", "Ir", "Ir", "Ir", "Ir", "Ir", "Ir", "Ta", "Ta", "Ta", "Ta", "Ta", "Ta", "Ta", "Ta"], "cartesian_positions_angstrom": [[-18.575, 4.657, -18.6], [-3.542, 4.723, -18.591], [-0.984, 0.398, -18.635], [-16.066, 3.215, -18.628], [-11.03, 0.677, -18.584], [-11.038, 3.506, -18.607], [-1.027, 3.224, -18.637], [-6.008, 3.289, -18.575], [-16.041, 0.402, -18.603], [-13.604, 4.637, -18.595], [-8.542, 2.014, -18.556], [-13.575, 1.845, -18.586], [-6.035, 0.461, -18.576], [-3.534, 1.911, -18.563], [-18.615, 1.839, -18.538], [-8.579, 4.865, -18.504], [-10.443, 2.046, -16.383], [-0.469, 4.651, -16.416], [-5.376, 1.9, -16.376], [-15.52, 4.642, -16.399], [-5.506, 4.722, -16.374], [-10.568, 4.858, -16.375], [-15.501, 1.841, -16.397], [-0.473, 1.854, -16.384], [-13.1, 0.352, -16.406], [-2.938, 0.437, -16.374], [-8.004, 3.568, -16.338], [-18.059, 0.354, -16.341], [-18.0, 3.197, -16.321], [-2.996, 3.308, -16.285], [-12.986, 3.188, -16.284], [-8.026, 0.712, -16.191], [-2.002, 1.744, -14.264], [-13.933, 1.66, -14.228], [-16.025, 5.714, -14.224], [-0.06, 5.637, -14.198], [-4.247, 5.327, -14.143], [-6.13, 1.349, -14.088], [-11.78, 5.345, -14.09], [-9.921, 1.342, -14.051], [-18.112, 1.639, -14.066], [-8.038, 5.167, -13.935], [-15.995, 4.341, -12.117], [-6.021, 2.748, -12.033], [-1.994, 2.89, -12.048], [-14.02, 2.868, -12.046], [-10.0, 2.729, -12.002], [-0.022, 4.344, -12.074], [-18.032, 2.965, -12.003], [-4.044, 4.204, -11.999], [-11.978, 4.181, -11.98], [-8.014, 4.131, -11.828], [-2.005, 1.421, -10.072], [-14.033, 1.413, -10.063], [-18.032, 1.455, -10.054], [-6.002, 1.378, -10.01], [-10.026, 1.368, -9.985], [-16.035, 5.68, -10.05], [-20.04, 5.703, -10.03], [-4.004, 5.655, -10.01], [-12.03, 5.652, -10.008], [-8.012, 5.67, -9.916], [-1.991, 2.828, -8.031], [-14.046, 2.827, -8.029], [-5.993, 2.826, -8.014], [-10.04, 2.83, -8.008], [-18.038, 2.846, -8.017], [-16.038, 4.266, -8.04], [0.005, 4.265, -8.038], [-3.992, 4.244, -8.017], [-12.043, 4.243, -8.016], [-8.014, 4.214, -7.978], [-12.029, 0.0, -6.015], [-14.034, 1.418, -6.015], [-8.019, 0.0, -6.015], [-10.024, 1.418, -6.015], [-4.01, 0.0, -6.015], [-6.015, 1.418, -6.015], [0.0, 0.0, -6.015], [-2.005, 1.418, -6.015], [-16.039, 0.0, -6.015], [-18.044, 1.418, -6.015], [-10.024, 2.835, -4.01], [-12.029, 4.253, -4.01], [-6.015, 2.835, -4.01], [-8.019, 4.253, -4.01], [-2.005, 2.835, -4.01], [-4.01, 4.253, -4.01], [-18.044, 2.835, -4.01], [0.0, 4.253, -4.01], [-14.034, 2.835, -4.01], [-16.039, 4.253, -4.01], [-8.019, 0.0, -2.005], [-10.024, 1.418, -2.005], [-4.01, 0.0, -2.005], [-6.015, 1.418, -2.005], [0.0, 0.0, -2.005], [-2.005, 1.418, -2.005], [-16.039, 0.0, -2.005], [-18.044, 1.418, -2.005], [-12.029, 0.0, -2.005], [-14.034, 1.418, -2.005], [-6.015, 2.835, 0.0], [-8.019, 4.253, 0.0], [-2.005, 2.835, 0.0], [-4.01, 4.253, 0.0], [-18.044, 2.835, 0.0], [0.0, 4.253, 0.0], [-14.034, 2.835, 0.0], [-16.039, 4.253, 0.0], [-10.024, 2.835, 0.0], [-12.029, 4.253, 0.0], [-4.01, 0.0, 2.005], [-6.015, 1.418, 2.005], [0.0, 0.0, 2.005], [-2.005, 1.418, 2.005], [-16.039, 0.0, 2.005], [-18.044, 1.418, 2.005], [-12.029, 0.0, 2.005], [-14.034, 1.418, 2.005], [-8.019, 0.0, 2.005], [-10.024, 1.418, 2.005], [-2.005, 2.835, 4.01], [-4.01, 4.253, 4.01], [-18.044, 2.835, 4.01], [0.0, 4.253, 4.01], [-14.034, 2.835, 4.01], [-16.039, 4.253, 4.01], [-10.024, 2.835, 4.01], [-12.029, 4.253, 4.01], [-6.015, 2.835, 4.01], [-8.019, 4.253, 4.01], [0.0, 0.0, 6.015], [-2.005, 1.418, 6.015], [-16.039, 0.0, 6.015], [-18.044, 1.418, 6.015], [-12.029, 0.0, 6.015], [-14.034, 1.418, 6.015], [-8.019, 0.0, 6.015], [-10.024, 1.418, 6.015], [-4.01, 0.0, 6.015], [-6.015, 1.418, 6.015], [-16.043, 4.214, 7.98], [-12.013, 4.242, 8.015], [-0.016, 4.244, 8.018], [-4.014, 4.264, 8.039], [-8.021, 4.267, 8.042], [-6.021, 2.846, 8.016], [-14.018, 2.83, 8.008], [-18.064, 2.825, 8.015], [-10.012, 2.826, 8.028], [-2.018, 2.828, 8.032], [-16.045, 5.671, 9.919], [-12.026, 5.654, 10.005], [-20.052, 5.653, 10.012], [-4.019, 5.704, 10.028], [-8.022, 5.681, 10.052], [-14.03, 1.369, 9.986], [-18.054, 1.378, 10.012], [-6.026, 1.457, 10.054], [-10.024, 1.416, 10.064], [-2.005, 1.418, 10.072], [-16.042, 4.128, 11.833], [-12.075, 4.186, 11.981], [-20.011, 4.196, 11.999], [-6.026, 2.969, 12.002], [-3.985, 4.344, 12.073], [-14.052, 2.732, 12.0], [-10.036, 2.87, 12.047], [-2.015, 2.888, 12.046], [-8.062, 4.346, 12.124], [-18.033, 2.74, 12.041], [-15.996, 5.17, 13.937], [-5.932, 1.637, 14.063], [-12.26, 5.357, 14.091], [-14.127, 1.349, 14.049], [-17.93, 1.329, 14.089], [-19.824, 5.318, 14.14], [-3.946, 5.63, 14.197], [-8.01, 5.73, 14.22], [-10.13, 1.665, 14.23], [-2.001, 1.75, 14.267], [-16.036, 0.724, 16.188], [-11.07, 3.191, 16.281], [-1.011, 3.335, 16.284], [-6.041, 3.21, 16.32], [-5.992, 0.366, 16.343], [-16.038, 3.579, 16.341], [-1.048, 0.466, 16.377], [-10.949, 0.353, 16.414], [-3.524, 1.861, 16.386], [-8.563, 1.843, 16.39], [-13.481, 4.869, 16.376], [-8.525, 4.645, 16.396], [-18.548, 4.737, 16.381], [-18.668, 1.917, 16.376], [-3.538, 4.662, 16.421], [-13.613, 2.059, 16.38], [-15.47, 4.881, 18.505], [-5.431, 1.853, 18.544], [-0.461, 1.938, 18.571], [-10.44, 4.646, 18.601], [-10.47, 1.855, 18.594], [-18.013, 0.486, 18.576], [-15.502, 2.03, 18.562], [-8.003, 0.404, 18.598], [-18.039, 3.316, 18.579], [-2.97, 3.232, 18.638], [-7.978, 3.216, 18.617], [-13.018, 0.69, 18.583], [-0.455, 4.749, 18.6], [-13.007, 3.519, 18.607], [-5.466, 4.671, 18.608], [-3.01, 0.406, 18.632], [-16.171, 3.406, 20.827], [-11.172, 3.253, 20.878], [-6.139, 3.296, 20.884], [-1.138, 3.354, 20.888], [-16.17, 0.566, 20.853], [-11.161, 0.417, 20.856], [-6.148, 0.468, 20.861], [-1.135, 0.52, 20.868], [-13.696, 4.788, 20.874], [-8.655, 4.689, 20.897], [-3.648, 4.74, 20.9], [-18.68, 4.776, 20.861], [-13.679, 1.946, 20.869], [-8.656, 1.848, 20.883], [-3.658, 1.907, 20.907], [-18.682, 1.934, 20.867], [-16.938, 4.741, 23.126], [-11.927, 4.694, 23.124], [-6.889, 4.79, 23.148], [-1.906, 4.775, 23.167], [-16.929, 1.908, 23.118], [-11.927, 1.852, 23.141], [-6.906, 1.948, 23.156], [-1.904, 1.933, 23.161], [-14.45, 3.298, 23.134], [-9.414, 3.257, 23.143], [-4.414, 3.404, 23.192], [-19.45, 3.35, 23.134], [-14.44, 0.47, 23.156], [-9.423, 0.421, 23.16], [-4.418, 0.564, 23.166], [-19.453, 0.516, 23.153]]}, "structure_relaxed_in_r2scan": {"lattice_angstrom": [[0.0, 5.671, 0.0], [-20.049, 0.0, 0.0], [3.586, 0.035, 43.979]], "species": ["Ir", "Ir", "Ta", "Ta", "Ta", "Ta", "Ta", "Ta", "Ta", "Ir", "Ir", "Ir", "Ta", "Ir", "Ir", "Ir", "Ir", "Ir", "Ir", "Ir", "Ir", "Ir", "Ir", "Ir", "Ta", "Ta", "Ta", "Ta", "Ta", "Ta", "Ta", "Ta", "As", "As", "Ga", "Ga", "Ga", "As", "Ga", "As", "As", "Ga", "As", "Ga", "Ga", "Ga", "Ga", "As", "Ga", "As", "As", "As", "As", "As", "As", "As", "As", "Ga", "Ga", "Ga", "Ga", "Ga", "Ga", "Ga", "Ga", "Ga", "Ga", "As", "As", "As", "As", "As", "Ga", "As", "Ga", "As", "Ga", "As", "Ga", "As", "Ga", "As", "Ga", "As", "Ga", "As", "Ga", "As", "Ga", "As", "Ga", "As", "Ga", "As", "Ga", "As", "Ga", "As", "Ga", "As", "Ga", "As", "Ga", "As", "Ga", "As", "Ga", "As", "Ga", "As", "Ga", "As", "Ga", "As", "Ga", "As", "Ga", "As", "Ga", "As", "Ga", "As", "Ga", "As", "Ga", "As", "Ga", "As", "Ga", "As", "Ga", "As", "Ga", "As", "Ga", "As", "Ga", "As", "Ga", "As", "Ga", "As", "As", "As", "As", "As", "As", "Ga", "Ga", "Ga", "Ga", "Ga", "Ga", "Ga", "Ga", "Ga", "Ga", "As", "As", "As", "As", "As", "As", "As", "As", "Ga", "As", "Ga", "Ga", "Ga", "As", "Ga", "Ga", "As", "Ga", "As", "As", "Ga", "Ga", "Ga", "As", "As", "Ta", "Ta", "Ta", "Ta", "Ta", "Ta", "Ta", "Ta", "Ir", "Ir", "Ir", "Ir", "Ir", "Ir", "Ir", "Ir", "Ir", "Ir", "Ir", "Ir", "Ir", "Ta", "Ir", "Ta", "Ta", "Ta", "Ta", "Ta", "Ir", "Ta", "Ir", "Ta", "Ta", "Ta", "Ta", "Ta", "Ta", "Ta", "Ta", "Ta", "Ir", "Ir", "Ir", "Ir", "Ir", "Ir", "Ir", "Ir", "Ir", "Ir", "Ir", "Ir", "Ir", "Ir", "Ir", "Ir", "Ta", "Ta", "Ta", "Ta", "Ta", "Ta", "Ta", "Ta"], "cartesian_positions_angstrom": [[-18.6, 4.577, -18.617], [-3.586, 4.693, -18.619], [-0.939, 0.315, -18.594], [-16.051, 3.199, -18.661], [-11.026, 0.707, -18.527], [-11.024, 3.536, -18.587], [-1.0, 3.13, -18.66], [-5.963, 3.225, -18.571], [-16.024, 0.384, -18.588], [-13.618, 4.62, -18.6], [-8.562, 2.042, -18.544], [-13.64, 1.805, -18.574], [-6.049, 0.397, -18.544], [-3.567, 1.857, -18.593], [-18.637, 1.758, -18.582], [-8.627, 4.88, -18.516], [-10.428, 2.077, -16.322], [-0.458, 4.582, -16.407], [-5.376, 1.836, -16.358], [-15.526, 4.627, -16.406], [-5.4, 4.644, -16.343], [-10.557, 4.857, -16.341], [-15.486, 1.85, -16.364], [-0.45, 1.817, -16.351], [-13.093, 0.305, -16.373], [-2.932, 0.404, -16.394], [-7.947, 3.608, -16.328], [-18.05, 0.288, -16.363], [-18.004, 3.129, -16.344], [-2.999, 3.249, -16.322], [-12.976, 3.147, -16.301], [-8.049, 0.72, -16.221], [-2.072, 1.748, -14.249], [-13.856, 1.66, -14.193], [-15.966, 5.723, -14.245], [-0.102, 5.65, -14.233], [-4.302, 5.413, -14.127], [-6.187, 1.392, -14.051], [-11.789, 5.352, -14.071], [-9.927, 1.308, -14.018], [-18.075, 1.641, -14.097], [-7.98, 5.169, -13.946], [-15.998, 4.357, -12.133], [-6.04, 2.794, -12.021], [-2.001, 2.906, -12.05], [-14.026, 2.874, -12.033], [-9.987, 2.737, -12.004], [-0.032, 4.369, -12.093], [-18.045, 2.983, -12.02], [-4.045, 4.24, -12.003], [-11.981, 4.186, -11.969], [-8.027, 4.172, -11.814], [-2.011, 1.44, -10.062], [-14.034, 1.419, -10.05], [-18.036, 1.47, -10.061], [-6.001, 1.403, -10.002], [-10.031, 1.394, -9.97], [-16.04, 5.689, -10.064], [-20.047, 5.719, -10.045], [-4.008, 5.667, -10.012], [-12.026, 5.661, -10.009], [-8.016, 5.7, -9.918], [-1.992, 2.838, -8.031], [-14.048, 2.831, -8.028], [-5.995, 2.837, -8.012], [-10.039, 2.844, -8.001], [-18.04, 2.848, -8.022], [-16.042, 4.271, -8.042], [0.006, 4.275, -8.042], [-3.994, 4.255, -8.012], [-12.046, 4.25, -8.008], [-8.014, 4.23, -7.979], [-12.029, 0.0, -6.015], [-14.034, 1.418, -6.015], [-8.019, 0.0, -6.015], [-10.024, 1.418, -6.015], [-4.01, 0.0, -6.015], [-6.015, 1.418, -6.015], [0.0, 0.0, -6.015], [-2.005, 1.418, -6.015], [-16.039, 0.0, -6.015], [-18.044, 1.418, -6.015], [-10.024, 2.835, -4.01], [-12.029, 4.253, -4.01], [-6.015, 2.835, -4.01], [-8.019, 4.253, -4.01], [-2.005, 2.835, -4.01], [-4.01, 4.253, -4.01], [-18.044, 2.835, -4.01], [0.0, 4.253, -4.01], [-14.034, 2.835, -4.01], [-16.039, 4.253, -4.01], [-8.019, 0.0, -2.005], [-10.024, 1.418, -2.005], [-4.01, 0.0, -2.005], [-6.015, 1.418, -2.005], [0.0, 0.0, -2.005], [-2.005, 1.418, -2.005], [-16.039, 0.0, -2.005], [-18.044, 1.418, -2.005], [-12.029, 0.0, -2.005], [-14.034, 1.418, -2.005], [-6.015, 2.835, 0.0], [-8.019, 4.253, 0.0], [-2.005, 2.835, 0.0], [-4.01, 4.253, 0.0], [-18.044, 2.835, 0.0], [0.0, 4.253, 0.0], [-14.034, 2.835, 0.0], [-16.039, 4.253, 0.0], [-10.024, 2.835, 0.0], [-12.029, 4.253, 0.0], [-4.01, 0.0, 2.005], [-6.015, 1.418, 2.005], [0.0, 0.0, 2.005], [-2.005, 1.418, 2.005], [-16.039, 0.0, 2.005], [-18.044, 1.418, 2.005], [-12.029, 0.0, 2.005], [-14.034, 1.418, 2.005], [-8.019, 0.0, 2.005], [-10.024, 1.418, 2.005], [-2.005, 2.835, 4.01], [-4.01, 4.253, 4.01], [-18.044, 2.835, 4.01], [0.0, 4.253, 4.01], [-14.034, 2.835, 4.01], [-16.039, 4.253, 4.01], [-10.024, 2.835, 4.01], [-12.029, 4.253, 4.01], [-6.015, 2.835, 4.01], [-8.019, 4.253, 4.01], [0.0, 0.0, 6.015], [-2.005, 1.418, 6.015], [-16.039, 0.0, 6.015], [-18.044, 1.418, 6.015], [-12.029, 0.0, 6.015], [-14.034, 1.418, 6.015], [-8.019, 0.0, 6.015], [-10.024, 1.418, 6.015], [-4.01, 0.0, 6.015], [-6.015, 1.418, 6.015], [-16.045, 4.233, 7.982], [-12.013, 4.252, 8.01], [-0.016, 4.257, 8.014], [-4.017, 4.277, 8.043], [-8.017, 4.274, 8.044], [-6.019, 2.85, 8.022], [-14.02, 2.846, 8.001], [-18.064, 2.838, 8.013], [-10.011, 2.834, 8.028], [-2.019, 2.841, 8.03], [-16.043, 5.703, 9.923], [-12.033, 5.668, 10.009], [-20.051, 5.672, 10.014], [-4.013, 5.725, 10.045], [-8.019, 5.695, 10.065], [-14.028, 1.398, 9.972], [-18.058, 1.409, 10.008], [-6.024, 1.477, 10.064], [-10.025, 1.426, 10.053], [-2.0, 1.445, 10.063], [-16.032, 4.179, 11.822], [-12.078, 4.195, 11.971], [-20.015, 4.248, 12.007], [-6.014, 2.995, 12.021], [-3.979, 4.38, 12.096], [-14.07, 2.744, 12.004], [-10.032, 2.883, 12.036], [-2.011, 2.915, 12.048], [-8.062, 4.369, 12.139], [-18.02, 2.8, 12.029], [-16.068, 5.185, 13.951], [-5.975, 1.661, 14.102], [-12.27, 5.356, 14.076], [-14.13, 1.319, 14.021], [-17.882, 1.4, 14.062], [-19.775, 5.424, 14.132], [-3.911, 5.665, 14.236], [-8.094, 5.739, 14.253], [-10.21, 1.676, 14.2], [-1.943, 1.768, 14.253], [-16.027, 0.739, 16.227], [-11.098, 3.167, 16.304], [-1.029, 3.276, 16.326], [-6.074, 3.155, 16.345], [-6.023, 0.315, 16.371], [-16.132, 3.626, 16.336], [-1.092, 0.432, 16.401], [-10.984, 0.325, 16.382], [-3.578, 1.836, 16.35], [-8.59, 1.861, 16.37], [-13.522, 4.877, 16.344], [-8.548, 4.639, 16.411], [-18.677, 4.67, 16.352], [-18.696, 1.861, 16.366], [-3.569, 4.602, 16.414], [-13.651, 2.098, 16.324], [-15.45, 4.905, 18.521], [-5.438, 1.785, 18.585], [-0.461, 1.89, 18.6], [-10.458, 4.64, 18.607], [-10.438, 1.826, 18.581], [-18.026, 0.428, 18.552], [-15.516, 2.069, 18.55], [-8.053, 0.398, 18.593], [-18.114, 3.256, 18.578], [-3.027, 3.152, 18.665], [-8.025, 3.212, 18.666], [-13.053, 0.733, 18.53], [-0.442, 4.726, 18.627], [-13.05, 3.562, 18.591], [-5.478, 4.603, 18.622], [-3.086, 0.337, 18.598], [-16.134, 3.442, 20.799], [-11.136, 3.214, 20.832], [-6.102, 3.221, 20.878], [-1.096, 3.343, 20.866], [-16.122, 0.599, 20.822], [-11.14, 0.386, 20.811], [-6.126, 0.393, 20.844], [-1.116, 0.504, 20.841], [-13.658, 4.782, 20.856], [-8.634, 4.662, 20.909], [-3.604, 4.715, 20.895], [-18.637, 4.763, 20.855], [-13.627, 1.94, 20.831], [-8.636, 1.816, 20.9], [-3.628, 1.877, 20.913], [-18.649, 1.903, 20.86], [-16.889, 4.716, 23.09], [-11.859, 4.668, 23.076], [-6.835, 4.788, 23.128], [-1.856, 4.764, 23.132], [-16.865, 1.878, 23.073], [-11.858, 1.822, 23.086], [-6.864, 1.946, 23.153], [-1.844, 1.905, 23.128], [-14.392, 3.22, 23.105], [-9.357, 3.224, 23.154], [-4.358, 3.446, 23.184], [-19.399, 3.338, 23.118], [-14.367, 0.393, 23.138], [-9.354, 0.396, 23.171], [-4.371, 0.604, 23.162], [-19.379, 0.5, 23.142]]}}, {"contact_face": "(100)", "contact_strains_percent": [5.5, -2.5], "area_angstrom2": 113.7, "formula": "As70Ga70Ir48Ta46", "electron_barrier_eV": 0.6, "hole_barrier_eV": 0.63, "interface_energy_J_per_m2": 1.27, "rough_electron_barriers_at_the_semiconductors_upper_and_lower_faces_from_the_field_in_its_middle_eV": [0.65, 0.54], "k_mesh": [4, 2, 1], "largest_force_eV_per_angstrom": 0.087, "relaxation_settled": true, "thickest_mixed_layer_angstrom": 0.4, "contact_atoms": 94, "contact_atoms_over_3.6_angstrom_from_the_semiconductors": 56, "structure_from_the_learned_potential": {"lattice_angstrom": [[-8.019, 5.671, 0.0], [-4.01, -11.341, 0.0], [-4.476, -4.054, 41.827]], "species": ["Ir", "Ir", "Ir", "Ta", "Ir", "Ir", "Ta", "Ir", "Ta", "Ta", "Ta", "Ta", "Ta", "Ta", "Ir", "Ir", "Ir", "Ir", "Ta", "Ir", "Ir", "Ir", "Ir", "Ta", "Ta", "Ta", "Ta", "Ir", "Ta", "Ir", "Ga", "Ta", "As", "As", "As", "As", "Ga", "Ga", "As", "Ga", "Ga", "As", "Ga", "Ga", "Ga", "As", "Ga", "As", "Ga", "As", "As", "As", "As", "As", "Ga", "As", "As", "Ga", "Ga", "Ga", "Ga", "Ga", "Ga", "Ga", "Ga", "Ga", "As", "As", "As", "As", "As", "Ga", "As", "Ga", "As", "Ga", "As", "Ga", "As", "Ga", "As", "Ga", "As", "Ga", "As", "Ga", "As", "Ga", "As", "Ga", "As", "Ga", "As", "Ga", "As", "Ga", "As", "Ga", "As", "Ga", "As", "Ga", "As", "Ga", "As", "Ga", "As", "Ga", "As", "Ga", "As", "Ga", "As", "Ga", "As", "Ga", "As", "Ga", "As", "Ga", "As", "Ga", "As", "Ga", "As", "Ga", "As", "Ga", "As", "Ga", "As", "Ga", "As", "Ga", "As", "Ga", "As", "Ga", "As", "Ga", "As", "As", "As", "As", "As", "As", "Ga", "Ga", "Ga", "Ga", "Ga", "Ga", "Ga", "Ga", "Ga", "As", "As", "Ga", "As", "As", "As", "As", "As", "Ga", "Ga", "As", "Ga", "As", "Ga", "As", "Ta", "Ga", "Ta", "Ta", "Ta", "Ta", "Ta", "Ir", "Ta", "Ir", "Ir", "Ir", "Ir", "Ir", "Ir", "Ir", "Ir", "Ir", "Ir", "Ta", "Ir", "Ir", "Ta", "Ir", "Ta", "Ta", "Ir", "Ir", "Ta", "Ta", "Ta", "Ta", "Ta", "Ta", "Ta", "Ta", "Ta", "Ta", "Ta", "Ta", "Ir", "Ir", "Ir", "Ir", "Ir", "Ir", "Ir", "Ir", "Ir", "Ir", "Ir", "Ir", "Ir", "Ir", "Ir", "Ir", "Ta", "Ta", "Ta", "Ta", "Ta", "Ta", "Ta", "Ta"], "cartesian_positions_angstrom": [[-3.8, -4.638, -18.546], [-4.724, -7.502, -18.43], [-2.864, -1.781, -18.487], [-11.025, -3.976, -18.614], [-9.304, -6.052, -18.414], [-7.386, -0.373, -18.462], [-5.594, -2.461, -18.486], [-8.358, -3.191, -18.428], [-4.54, 0.459, -18.469], [-8.064, 4.64, -18.488], [-6.529, -5.31, -18.45], [-10.028, -0.952, -18.596], [-9.018, 1.918, -18.518], [-7.508, -8.107, -18.433], [-6.373, 2.5, -18.357], [-1.827, 1.105, -18.342], [-5.45, -4.127, -16.294], [-10.381, -2.554, -16.477], [-2.97, -3.382, -16.306], [-4.575, -1.232, -16.302], [-6.538, -6.938, -16.249], [-11.026, -5.494, -16.248], [-9.218, 0.22, -16.337], [-1.89, -0.56, -16.263], [-6.43, 0.708, -16.217], [-5.348, 3.697, -16.187], [-4.878, -9.064, -16.116], [-3.581, 1.659, -16.104], [-7.38, -2.001, -16.146], [-8.112, 3.051, -16.097], [-3.949, -6.201, -16.162], [-8.427, -4.618, -16.083], [-1.418, -3.797, -14.254], [-10.207, -3.917, -14.357], [-6.676, -3.77, -14.21], [-5.488, 1.893, -14.144], [-8.044, 4.97, -14.185], [-4.13, -0.302, -14.096], [-1.995, 1.19, -14.019], [-7.608, -6.217, -14.091], [-7.914, -0.122, -14.065], [-4.085, -6.923, -12.348], [-10.212, -2.721, -12.059], [-6.127, -2.804, -11.979], [-1.958, -2.822, -11.964], [-4.047, -1.493, -11.986], [-5.861, -8.531, -11.962], [-8.108, -1.368, -11.994], [-5.899, 2.877, -11.904], [-7.934, 4.235, -11.913], [-7.886, -7.123, -11.895], [-10.009, -4.206, -10.081], [-2.057, -4.293, -10.033], [-5.988, -4.256, -10.029], [-4.041, -5.788, -10.162], [-5.997, 1.37, -10.004], [-1.984, 1.373, -9.999], [-3.995, -0.037, -9.998], [-8.055, 0.024, -9.986], [-7.991, -5.605, -9.98], [-7.969, 5.716, -9.951], [-2.011, -2.852, -8.026], [-6.004, -8.5, -8.011], [-5.998, 2.83, -8.011], [-6.011, -2.836, -8.016], [-10.036, -2.826, -8.024], [-4.014, -7.075, -8.053], [-8.017, -7.081, -8.023], [-8.009, 4.231, -8.013], [-8.021, -1.42, -8.017], [-4.003, -1.431, -8.004], [-4.01, 0.0, -6.015], [-6.015, -4.253, -6.015], [-8.019, -5.671, -6.015], [-6.015, 1.418, -6.015], [-4.01, -11.341, -6.015], [-2.005, -4.253, -6.015], [-4.01, -5.671, -6.015], [-2.005, 1.418, -6.015], [-8.019, 0.0, -6.015], [-10.024, -4.253, -6.015], [-6.015, -8.506, -4.01], [-4.01, -1.418, -4.01], [-6.015, -2.835, -4.01], [-8.019, -7.088, -4.01], [-10.024, -2.835, -4.01], [-8.019, 4.253, -4.01], [-2.005, -2.835, -4.01], [-4.01, -7.088, -4.01], [-6.015, 2.835, -4.01], [-8.019, -1.418, -4.01], [-4.01, -5.671, -2.005], [-2.005, 1.418, -2.005], [-4.01, 0.0, -2.005], [-6.015, -4.253, -2.005], [-8.019, 0.0, -2.005], [-10.024, -4.253, -2.005], [0.0, 0.0, -2.005], [-2.005, -4.253, -2.005], [-8.019, -5.671, -2.005], [-6.015, 1.418, -2.005], [-2.005, -2.835, 0.0], [-4.01, -7.088, 0.0], [-6.015, -8.506, 0.0], [-4.01, -1.418, 0.0], [-6.015, 2.835, 0.0], [-8.019, -1.418, 0.0], [-10.024, -2.835, 0.0], [-8.019, 4.253, 0.0], [-6.015, -2.835, 0.0], [-8.019, -7.088, 0.0], [0.0, 0.0, 2.005], [-2.005, -4.253, 2.005], [-4.01, -5.671, 2.005], [-6.015, -9.924, 2.005], [-8.019, -5.671, 2.005], [-6.015, 1.418, 2.005], [-8.019, 0.0, 2.005], [-10.024, -4.253, 2.005], [-4.01, 0.0, 2.005], [-6.015, -4.253, 2.005], [-10.024, -2.835, 4.01], [-8.019, 4.253, 4.01], [-2.005, -2.835, 4.01], [-4.01, -7.088, 4.01], [-6.015, -2.835, 4.01], [-8.019, -7.088, 4.01], [-6.015, 2.835, 4.01], [-8.019, -1.418, 4.01], [-6.015, -8.506, 4.01], [-4.01, -1.418, 4.01], [-8.019, 0.0, 6.015], [-10.024, -4.253, 6.015], [0.0, 0.0, 6.015], [-2.005, -4.253, 6.015], [-4.01, 0.0, 6.015], [-6.015, -4.253, 6.015], [-8.019, -5.671, 6.015], [-6.015, 1.418, 6.015], [-4.01, -5.671, 6.015], [-2.005, 1.418, 6.015], [-8.057, 4.2, 7.974], [-8.013, -7.116, 7.955], [-4.023, -7.099, 8.034], [-3.98, -1.426, 8.041], [-8.022, -1.391, 8.058], [-10.019, -2.783, 7.988], [-5.994, -2.776, 7.996], [-6.012, -8.519, 8.003], [-6.05, 2.84, 8.0], [-2.023, -2.956, 8.125], [-7.954, -5.583, 9.829], [-7.958, 5.59, 9.962], [-4.044, 0.067, 9.979], [-3.93, -5.61, 9.975], [-1.954, 1.334, 9.956], [-9.995, -4.282, 9.972], [-8.201, 0.094, 10.017], [-5.94, -4.197, 10.004], [-6.094, 1.419, 10.014], [-2.069, -4.101, 10.317], [-7.925, -7.117, 11.672], [-8.235, 4.127, 11.908], [-6.029, 2.926, 11.935], [-6.104, -8.804, 12.051], [-4.338, -6.9, 12.178], [-5.478, -3.166, 12.16], [-4.451, -0.686, 12.338], [-9.896, -3.866, 12.329], [-7.987, -1.04, 12.304], [-0.718, -0.198, 14.05], [-1.806, -3.079, 14.102], [-2.839, -5.831, 14.058], [-5.25, 1.108, 14.19], [-8.316, -7.325, 14.143], [-3.856, -8.637, 14.104], [-6.243, -1.492, 14.113], [-9.197, -2.246, 14.15], [-7.255, -4.22, 14.245], [-7.037, 3.356, 14.262], [-5.722, -6.397, 14.306], [-8.264, 0.554, 14.222], [-2.464, 1.899, 14.434], [-4.404, -3.76, 14.422], [-9.93, -5.16, 14.461], [-3.242, -0.981, 14.49], [-1.048, -1.627, 16.333], [-2.95, -7.307, 16.324], [-7.583, -5.891, 16.383], [-7.323, 1.766, 16.458], [-6.464, -3.104, 16.449], [-5.422, -0.245, 16.458], [-5.776, -8.012, 16.57], [-4.047, -10.171, 16.344], [-8.227, -0.967, 16.45], [-4.822, -5.306, 16.569], [-4.468, 2.587, 16.434], [-2.089, -4.514, 16.411], [-6.378, 4.587, 16.567], [-9.317, -3.746, 16.614], [-2.78, 0.459, 16.688], [-3.79, -2.443, 16.676], [-4.123, -8.494, 18.768], [-7.656, -4.244, 18.832], [-1.119, 0.002, 18.816], [-8.694, -7.085, 18.797], [-2.119, -2.853, 18.837], [-5.693, 1.442, 18.734], [-3.126, -5.684, 18.783], [-6.662, -1.393, 18.786], [-9.412, -2.086, 18.773], [-4.94, -3.56, 18.826], [-10.445, -4.949, 18.726], [-5.954, -6.358, 18.775], [-7.48, 3.529, 18.744], [-2.906, 2.181, 18.787], [-8.431, 0.703, 18.749], [-3.926, -0.709, 18.82], [-4.383, -6.785, 21.046], [-7.898, -2.53, 21.096], [-5.393, -9.59, 21.043], [-8.953, -5.351, 21.076], [-2.394, -1.113, 21.078], [-5.936, 3.13, 21.059], [-3.377, -3.991, 21.066], [-6.891, 0.302, 21.107], [-10.69, -3.249, 21.069], [-6.172, -4.662, 21.099], [-7.68, 5.25, 21.048], [-7.184, -7.479, 21.051], [-8.66, 2.404, 21.084], [-4.197, 1.008, 20.987], [-9.656, -0.434, 21.105], [-5.192, -1.849, 21.056]]}, "structure_relaxed_in_r2scan": {"lattice_angstrom": [[-8.019, 5.671, 0.0], [-4.01, -11.341, 0.0], [-4.838, -3.923, 41.832]], "species": ["Ir", "Ir", "Ir", "Ta", "Ir", "Ir", "Ta", "Ir", "Ta", "Ta", "Ta", "Ta", "Ta", "Ta", "Ir", "Ir", "Ir", "Ir", "Ta", "Ir", "Ir", "Ir", "Ir", "Ta", "Ta", "Ta", "Ta", "Ir", "Ta", "Ir", "Ga", "Ta", "As", "As", "As", "As", "Ga", "Ga", "As", "Ga", "Ga", "As", "Ga", "Ga", "Ga", "As", "Ga", "As", "Ga", "As", "As", "As", "As", "As", "Ga", "As", "As", "Ga", "Ga", "Ga", "Ga", "Ga", "Ga", "Ga", "Ga", "Ga", "As", "As", "As", "As", "As", "Ga", "As", "Ga", "As", "Ga", "As", "Ga", "As", "Ga", "As", "Ga", "As", "Ga", "As", "Ga", "As", "Ga", "As", "Ga", "As", "Ga", "As", "Ga", "As", "Ga", "As", "Ga", "As", "Ga", "As", "Ga", "As", "Ga", "As", "Ga", "As", "Ga", "As", "Ga", "As", "Ga", "As", "Ga", "As", "Ga", "As", "Ga", "As", "Ga", "As", "Ga", "As", "Ga", "As", "Ga", "As", "Ga", "As", "Ga", "As", "Ga", "As", "Ga", "As", "Ga", "As", "Ga", "As", "Ga", "As", "As", "As", "As", "As", "As", "Ga", "Ga", "Ga", "Ga", "Ga", "Ga", "Ga", "Ga", "Ga", "As", "As", "Ga", "As", "As", "As", "As", "As", "Ga", "Ga", "As", "Ga", "As", "Ga", "As", "Ta", "Ga", "Ta", "Ta", "Ta", "Ta", "Ta", "Ir", "Ta", "Ir", "Ir", "Ir", "Ir", "Ir", "Ir", "Ir", "Ir", "Ir", "Ir", "Ta", "Ir", "Ir", "Ta", "Ir", "Ta", "Ta", "Ir", "Ir", "Ta", "Ta", "Ta", "Ta", "Ta", "Ta", "Ta", "Ta", "Ta", "Ta", "Ta", "Ta", "Ir", "Ir", "Ir", "Ir", "Ir", "Ir", "Ir", "Ir", "Ir", "Ir", "Ir", "Ir", "Ir", "Ir", "Ir", "Ir", "Ta", "Ta", "Ta", "Ta", "Ta", "Ta", "Ta", "Ta"], "cartesian_positions_angstrom": [[-3.673, -4.665, -18.622], [-4.625, -7.506, -18.529], [-2.671, -1.856, -18.555], [-10.941, -4.092, -18.575], [-9.119, -6.081, -18.399], [-7.254, -0.389, -18.518], [-5.48, -2.508, -18.553], [-8.311, -3.166, -18.448], [-4.398, 0.244, -18.637], [-7.888, 4.554, -18.445], [-6.411, -5.199, -18.541], [-9.912, -0.907, -18.449], [-8.792, 1.922, -18.466], [-7.301, -8.168, -18.62], [-6.169, 2.429, -18.336], [-1.659, 1.019, -18.496], [-5.356, -4.135, -16.344], [-10.419, -2.583, -16.518], [-2.851, -3.497, -16.366], [-4.359, -1.279, -16.39], [-6.566, -6.955, -16.411], [-10.873, -5.59, -16.201], [-8.836, 0.283, -16.276], [-1.728, -0.632, -16.341], [-6.211, 0.634, -16.224], [-5.237, 3.672, -16.184], [-4.921, -9.045, -16.181], [-3.497, 1.564, -16.491], [-7.226, -2.013, -16.189], [-8.009, 3.088, -15.812], [-3.971, -6.252, -16.175], [-8.355, -4.552, -16.118], [-1.474, -3.897, -14.227], [-10.16, -3.905, -14.377], [-6.585, -3.769, -14.256], [-6.134, 2.215, -14.192], [-8.076, 5.195, -14.109], [-3.906, -0.376, -14.206], [-2.029, 1.283, -14.035], [-7.523, -6.254, -14.17], [-7.735, -0.16, -13.994], [-4.082, -6.912, -12.329], [-10.206, -2.729, -12.09], [-6.088, -2.846, -11.995], [-1.95, -2.828, -11.964], [-4.033, -1.481, -12.032], [-5.859, -8.538, -11.95], [-8.07, -1.409, -11.948], [-6.0, 2.946, -11.877], [-8.004, 4.318, -11.863], [-7.908, -7.146, -11.95], [-10.007, -4.206, -10.086], [-2.055, -4.298, -10.022], [-5.977, -4.279, -10.023], [-4.032, -5.805, -10.147], [-6.004, 1.388, -10.01], [-2.01, 1.401, -9.967], [-3.999, -0.034, -10.028], [-8.046, 0.022, -9.977], [-7.995, -5.626, -10.024], [-7.999, 5.749, -9.91], [-2.019, -2.846, -8.028], [-6.018, -8.482, -7.998], [-5.999, 2.832, -8.011], [-6.009, -2.844, -8.025], [-10.025, -2.833, -8.033], [-4.007, -7.082, -8.034], [-8.027, -7.068, -8.025], [-8.015, 4.231, -7.997], [-8.015, -1.422, -8.002], [-4.014, -1.424, -8.012], [-4.01, 0.0, -6.015], [-6.015, -4.253, -6.015], [-8.019, -5.671, -6.015], [-6.015, 1.418, -6.015], [-4.01, -11.341, -6.015], [-2.005, -4.253, -6.015], [-4.01, -5.671, -6.015], [-2.005, 1.418, -6.015], [-8.019, 0.0, -6.015], [-10.024, -4.253, -6.015], [-6.015, -8.506, -4.01], [-4.01, -1.418, -4.01], [-6.015, -2.835, -4.01], [-8.019, -7.088, -4.01], [-10.024, -2.835, -4.01], [-8.019, 4.253, -4.01], [-2.005, -2.835, -4.01], [-4.01, -7.088, -4.01], [-6.015, 2.835, -4.01], [-8.019, -1.418, -4.01], [-4.01, -5.671, -2.005], [-2.005, 1.418, -2.005], [-4.01, 0.0, -2.005], [-6.015, -4.253, -2.005], [-8.019, 0.0, -2.005], [-10.024, -4.253, -2.005], [0.0, 0.0, -2.005], [-2.005, -4.253, -2.005], [-8.019, -5.671, -2.005], [-6.015, 1.418, -2.005], [-2.005, -2.835, 0.0], [-4.01, -7.088, 0.0], [-6.015, -8.506, 0.0], [-4.01, -1.418, 0.0], [-6.015, 2.835, 0.0], [-8.019, -1.418, 0.0], [-10.024, -2.835, 0.0], [-8.019, 4.253, 0.0], [-6.015, -2.835, 0.0], [-8.019, -7.088, 0.0], [0.0, 0.0, 2.005], [-2.005, -4.253, 2.005], [-4.01, -5.671, 2.005], [-6.015, -9.924, 2.005], [-8.019, -5.671, 2.005], [-6.015, 1.418, 2.005], [-8.019, 0.0, 2.005], [-10.024, -4.253, 2.005], [-4.01, 0.0, 2.005], [-6.015, -4.253, 2.005], [-10.024, -2.835, 4.01], [-8.019, 4.253, 4.01], [-2.005, -2.835, 4.01], [-4.01, -7.088, 4.01], [-6.015, -2.835, 4.01], [-8.019, -7.088, 4.01], [-6.015, 2.835, 4.01], [-8.019, -1.418, 4.01], [-6.015, -8.506, 4.01], [-4.01, -1.418, 4.01], [-8.019, 0.0, 6.015], [-10.024, -4.253, 6.015], [0.0, 0.0, 6.015], [-2.005, -4.253, 6.015], [-4.01, 0.0, 6.015], [-6.015, -4.253, 6.015], [-8.019, -5.671, 6.015], [-6.015, 1.418, 6.015], [-4.01, -5.671, 6.015], [-2.005, 1.418, 6.015], [-8.052, 4.264, 8.041], [-8.005, -7.117, 7.951], [-4.025, -7.114, 8.025], [-3.975, -1.418, 8.013], [-8.04, -1.404, 8.054], [-10.033, -2.806, 8.0], [-5.994, -2.766, 7.982], [-6.006, -8.553, 8.042], [-6.064, 2.877, 7.974], [-2.006, -2.919, 8.097], [-7.95, -5.538, 9.796], [-7.909, 5.578, 10.147], [-4.045, 0.052, 9.965], [-3.916, -5.613, 9.954], [-1.944, 1.324, 10.035], [-9.972, -4.222, 10.029], [-8.236, 0.129, 9.979], [-5.909, -4.215, 9.945], [-6.118, 1.383, 9.904], [-2.096, -4.045, 10.264], [-8.023, -7.141, 11.547], [-8.26, 3.989, 12.112], [-6.018, 2.786, 11.872], [-6.194, -8.714, 12.079], [-4.308, -6.86, 12.206], [-5.713, -3.121, 12.094], [-4.601, -0.649, 12.287], [-9.966, -3.562, 12.364], [-8.604, -0.745, 12.409], [-0.752, -0.175, 14.196], [-1.845, -3.04, 14.212], [-2.754, -5.758, 14.015], [-5.258, 1.105, 14.137], [-8.277, -7.14, 14.058], [-3.874, -8.61, 14.089], [-6.45, -1.5, 13.96], [-9.116, -2.238, 14.459], [-7.273, -4.205, 14.129], [-6.796, 3.4, 14.261], [-5.743, -6.365, 14.374], [-8.181, 0.606, 14.514], [-2.519, 1.979, 14.449], [-4.434, -3.725, 14.372], [-10.005, -5.011, 14.443], [-3.328, -0.907, 14.403], [-1.348, -1.478, 16.401], [-3.282, -7.175, 16.283], [-7.822, -5.766, 16.356], [-7.602, 2.11, 16.578], [-6.844, -2.927, 16.353], [-5.861, -0.112, 16.352], [-6.068, -7.884, 16.594], [-4.355, -10.026, 16.421], [-8.625, -0.79, 16.697], [-5.071, -5.067, 16.572], [-4.78, 2.739, 16.317], [-2.347, -4.352, 16.445], [-6.61, 4.838, 16.587], [-9.658, -3.69, 16.688], [-3.145, 0.584, 16.643], [-4.146, -2.25, 16.566], [-4.455, -8.358, 18.803], [-7.942, -4.11, 18.779], [-1.475, 0.169, 18.813], [-8.97, -6.911, 18.698], [-2.465, -2.659, 18.803], [-5.989, 1.604, 18.688], [-3.417, -5.52, 18.777], [-6.966, -1.271, 18.798], [-9.775, -1.968, 18.799], [-5.258, -3.394, 18.787], [-10.792, -4.816, 18.804], [-6.218, -6.205, 18.764], [-7.788, 3.735, 18.774], [-3.261, 2.32, 18.752], [-8.741, 0.905, 18.796], [-4.276, -0.562, 18.762], [-4.641, -6.662, 21.061], [-8.202, -2.418, 21.034], [-5.735, -9.442, 21.072], [-9.195, -5.278, 21.006], [-2.747, -0.958, 21.1], [-6.202, 3.266, 20.993], [-3.656, -3.864, 21.044], [-7.148, 0.463, 21.037], [-10.996, -3.128, 21.068], [-6.425, -4.538, 21.054], [-8.015, 5.396, 21.059], [-7.467, -7.341, 20.996], [-8.98, 2.588, 21.066], [-4.492, 1.153, 20.938], [-9.955, -0.284, 21.088], [-5.481, -1.711, 21.02]]}}], "notes_on_the_results": {"notes": ["in 1 of its 3 cells the two crystals have mixed, so the interface isn't abrupt: the barrier there is that of the mixed layer found, and not of the contact's own crystal and face, and the interface energy includes the heat of that reaction, as far as this thin cell and short search let it go", "the search could add or remove atoms at the chemical potentials given, as if from a reservoir, and the interface energy includes what that gained; had the two crystals been their only source, with pure elements left over, the same cells would give 1.42 J/m², or less if those elements reacted in turn", "the calculated gap is 0.2 to 0.4 eV narrower than the measured one"]}, "run_times": ["structure search with the learned potential PET-MAD, 3 runs (225 to 246 atoms): 835 to 1,695 s each on 16 vCPUs (AMD EPYC, Intel Xeon).", "r²SCAN relaxation in our DFT code, 3 runs (225 to 246 atoms): 637 to 1,041 s each on 60 vCPUs (AMD EPYC).", "r²SCAN single point in our DFT code (225 atoms): 1,897 s on 60 vCPUs (AMD EPYC).", "r²SCAN single point in our DFT code, 2 runs (234 to 246 atoms): 264 to 370 s each on 60 vCPUs (AMD EPYC)."]}